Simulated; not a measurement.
{"title": "Selective deposition: Ru(tmm)(CO)₃ [tricarbonyl(trimethylenemethane)ruthenium] on a layer of the inhibitor SiMe₂(NMe₂)₂ [bis(dimethylamino)dimethylsilane] on wurtzite CoO(0001) with 5.7 bridging OH per nm² (a model of cobalt's native oxide)", "layer": {"each_molecule_binds_by": "SiMe₂(NMe₂)₂ + H* → SiC₄H₁₂N* + C₂H₇N", "molecules_in_the_full_cell": 4, "molecules_per_nm2": 2.8, "note": "The layer is taken as given here, whether or not it would form and last at a process's temperature."}, "notation": "A star marks what is bound to the surface, and an inhibitor's group is written as its formula in square brackets.", "series": [{"series": "Selective deposition: Ru(tmm)(CO)₃ [tricarbonyl(trimethylenemethane)ruthenium] on a layer of SiMe₂(NMe₂)₂ [bis(dimethylamino)dimethylsilane] on each surface", "what_changes": "the surface"}, {"series": "Selective deposition: each precursor on a layer of SiMe₂(NMe₂)₂ [bis(dimethylamino)dimethylsilane] on wurtzite CoO(0001) with 5.7 bridging OH per nm² (a model of cobalt's native oxide)", "what_changes": "the precursor"}, {"series": "Selective deposition: Ru(tmm)(CO)₃ [tricarbonyl(trimethylenemethane)ruthenium] on a layer of each inhibitor on wurtzite CoO(0001) with 5.7 bridging OH per nm² (a model of cobalt's native oxide)", "what_changes": "the inhibitor"}], "method": {"slab": "The slab was cut from the bulk crystal, with 3 bilayers, an OH across each pair of top Co, and H on half of its back's O, so that every Co is Co(II) with four bonds. The whole slab was relaxed, and its lowest bilayer then held. An anneal with a learned potential moved half of the OH to other pairs, which r²SCAN+rVV10 found lower. Its moments are opposed, in the lowest collinear order that a search found, and its lattice is kept hexagonal. Learned potentials proposed the layer's packing. For this record DFT relaxed all but the 40 held atoms of the slab's 188 (Co₄₈Si₄C₁₆H₆₀N₄O₅₆), in a periodic cell of 12.74 by 12.74 Å at 120° (1.40 nm²) that is 32.5 Å high. Those atoms and that height are the full layer's.", "dft": "Plane-wave PAW DFT, with a cutoff of 540 eV (around which the plane waves fade out), the Γ point alone, Gaussian smearing of 0.01 eV and a dipole correction. Each gas is one molecule in a box, at the same cutoff. Structures were converged on r²SCAN+rVV10's own forces, to 0.05 eV/Å, or at worst 0.1, unless a doubt says otherwise, by our optimiser, in which a learned potential only chooses the next point. Each energy is then a single point with a search for lower electronic states, magnetic ones included. That search keeps the slab's magnetic order. The values in HSE06-D3(BJ), optB88-vdW and rev-vdW-DF2 are such single points on r²SCAN+rVV10's structures, and not those methods' own minima or saddles.", "search": "The structures were proposed by the potential PET-MAD (PET-MAD-S 1.6, learned from r²SCAN without spin), with D3(BJ) added. For binding, the whole precursor was dropped on the layer from up to 28 starts, and the lowest were briefly annealed with the layer. A reaction's own start counts as bound too, unless the potential's way in to it has a hump that would hinder it. A lower start behind such a hump is noted, or listed as a reaction if it binds by over 1.8 eV. Each search's energies count from the lowest, in DFT, of a few forms of the layer alone, among them any lower one that it had itself made. These reactions were searched, unless a note says otherwise: up to three sorts with the face itself, at the roomiest places that the layer leaves, and the likeliest of a few sorts of attack on the inhibitor. For each, the precursor was lowered into the layer from up to 28 starts, held with its bonds half made, and annealed. The lowest structures were climbed to saddles, or scanned along those bonds. Where the top was low, the precursor was also drawn back out by stages, to look for a higher point on its way in. DFT then converged the best path's top and its products, but didn't follow the path between them. A saddle has a negative curvature in DFT along the reacting bonds, and may have soft unstable motions besides. Where none was reached, the top is a structure that springs held, without the springs' energy, which can lie above or below the true saddle. Where the way in has a top too, the values are for the one whose free energy at 500 K is estimated to be higher, and each rate takes whichever is higher by its own method and temperature. One search or more was repeated with springs that keep the face's reacting atoms or the attacked inhibitor in place, as its first path had strayed. That can also bar a real path, such as one that pulls an atom out of the face. A second learned potential also annealed some of the best structures, and its structure is used where DFT found that clearly lower. A lower pose or path, or another reaction altogether, may exist.", "states": "All of these are r²SCAN+rVV10's, unless a key names another method. An atom's number is its place in the cell, and a bonded neighbour is any atom within about 1.3 times the sum of the covalent radii, which at a saddle can be a mere contact. Energies count from the surface before the step, with any arriving gas far away. Atoms' moments are Hirshfeld's. A slab's gap and edges are those of the whole thin slab at its k-points, surface states and underside included, so they aren't the material's own. The dipole is the whole cell's, and is positive where its positive end is on top. The room above a site is the mean distance to the inhibitors' nearest heavy atom from points 1.5, 3 and 4.5 Å above it, each counted up to 6 Å. Positions are those of the precursor and the atoms that hold it, with the vacuum along +z.", "rates": "Rates are by transition-state theory, from each named method's energies on r²SCAN+rVV10's structures, with a value for each temperature. The spread is the range of the methods' logarithms. rev-vdW-DF2 and optB88-vdW are close kin, so their agreement shows little. Gases are ideal, with their translation, rigid rotation, symmetry number and spin. Vibrations from the clean face are r²SCAN+rVV10's harmonic ones for the same sort of state without the inhibitor, so they leave out any entropy that crowding takes. Estimated vibrations come from a rule of ours, which turns a gas's rigid motions into soft vibrations and is fitted to calculated ones, so their prefactors are only typical ones. On 919 calculated states, most of them outside that fit, it misses the free energy's thermal part by 12% on average (about 13-fold in a rate at 280 °C), and by far more with bulky ligands, so it's shifted to match a like calculated state where there is one. For a bulky precursor that is bonded or reacting on an insulator's layer, that shift instead comes from fits of ours to how tightly its structure is held, made on about 4,000 calculated states. With each face left out in turn, they miss those states' thermal part by 5% on average (about threefold in a rate at 250 °C). They're less sure in the most crowded states, and at a top that is no saddle. Every site is taken to cover 0.2 nm², to match the calculated one, to ignore its neighbours and to trap each molecule that strikes it while it's empty. Desorption follows from that by detailed balance. “At once” marks a constant over kT/h, about 10¹³ s⁻¹, where this theory fails and no spread is given. A reaction's rate is how fast an unreacted site is converted for good, if that were its only reaction. A product can fall back until its by-product leaves, or until a further step uses it up, which is assumed to take a second. Only the time that a site spends unreacted is counted, so a rate can exceed that step's. The rate includes the wait for a molecule, so it can't exceed the collisions, and methods that all reach that limit may still differ on the barrier. Tunnelling, other conformers and a weakly bound molecule's free gliding are left out, so the spread isn't the whole error. These are single steps on an ideal face, and not rates of growth."}, "known_errors": ["A second check judged r²SCAN+rVV10's mean errors by pass marks that we fixed beforehand. Its measurements are mostly of small molecules, and its desorptions mostly of weakly bound ones, near 200 K. The 55 free-energy barriers to desorption from metals were 22% off, mostly too high, which passes, but is no better than guessing one value for all (rev-vdW-DF2 was 30% off, mostly too low, and misses). Without Au and Ag r²SCAN+rVV10's error is 32%, which would miss. The 31 on bare oxides and graphite were 18% off, which passes (rev-vdW-DF2 was 29% off, and misses). The 20 prefactors of desorption were 1.5 decades off, mostly too high, which only just passes, but is no better than guessing one value for all. The 16 free-energy barriers to a first reaction on metals were 26% off, mostly too low, which misses (rev-vdW-DF2 was 26% off, mostly too low, and misses). The 14 free-energy barriers to a layer's decomposition on metals were 51% off, mostly too high, which misses, and is no better than guessing one value for all (rev-vdW-DF2 was 50% off, and misses). The worst was four times too high, in a perfect layer that left its fragments no free site, and 3 more layers gave no value. The 10 chances that a precursor reacts at a collision were 4.2 decades off, too high in 8, which misses, and is no better than guessing one value for all (rev-vdW-DF2 was 4.0 decades off, too high in 8, and misses). About half of those references are our estimates from the dose that saturates a face, whereas the calculation is for its best site. The 12 chances that H₂ or CH₄ reacts at a collision with a metal were 1.6 decades off, too high in 12, which passes (rev-vdW-DF2 was 1.0 decades off, too high in 10, and passes). The 43 full layers' densities were 27% off, which misses. On metals the outcome was right for 42 of 43 molecules that react on heating, and 18 of 27 that leave whole, which misses. Another 5 of its slowest cases hadn't ended. No rate was checked for a precursor of Mo, Ru or Hf, on a native oxide, or for any precursor on a layer.", "The layer is one packing in a small periodic cell, on an ideal slab, and a missing molecule repeats in every cell. A real layer has a range of gaps, and boundaries and dirt, and can spread aside to make room. A co-reactant can also change it, as by hydrolysing a silane's remaining ligands. So these numbers don't say whether a real film grows. No barrier in a layer has been checked against a measurement.", "Forty cases on layers were searched again, from another seed and with twice the effort. In r²SCAN+rVV10, 76 bound states moved by 0.06 eV on average (5% of the binding), and three were lower by 0.2 to 0.9 eV. 126 reactions' tops moved by 0.15 eV (13% of their mean distance from the gas's level): 12 were lower by 0.2 to 1.3 eV, and 14 higher by 0.2 to 1.0. Both searches share their potentials and their rules for sites, and can miss the same path.", "Outside the rates, energies are electronic ones, extrapolated to no smearing, with no zero-point, thermal or entropy terms and no spin–orbit coupling. They hold for this slab and coverage, and the slab's size wasn't varied for this case.", "These are calculated steps on ideal slabs, and no forecast of whether or where a film grows, even where the methods agree. A rule that we built on such steps called 22 of 50 published cases of selective deposition rightly (44%), where always saying “no selectivity” gets 25.", "On the cobalt oxide, rev-vdW-DF2 and optB88-vdW nearly close the slab's gap (to 0.1 and 0.2 eV, against 0.9 in r²SCAN+rVV10 and 2.6 in HSE06-D3(BJ)), so their values there deserve less trust. For two layers' loss by heat they put the products 0.4 to 1.1 eV (18 to 36%) below r²SCAN+rVV10's, where HSE06-D3(BJ) put them 0.3 eV above."], "doubts": ["A real native oxide is disordered, has the metal beneath it, and is closer to Co(OH)₂ and rock-salt CoO, whose Co has six bonds. Wurtzite stands in for those because a rock-salt slab had several orbital states within about 0.1 eV, between which repeated runs differed. No Hubbard U is applied to Co."], "on_the_full_layer": {"the_layer_alone": {"room_above_the_roomiest_site_Å": 2.2, "moments_muB": {"cell": 0.0, "Co85": -2.61, "Co87": -2.61, "Co88": 2.6, "Co86": 2.6}, "gap_eV": {"r²SCAN+rVV10": 1.01, "HSE06-D3(BJ)": 2.67}, "band_edges_from_the_vacuum_eV": {"r²SCAN+rVV10": {"highest_filled": -3.26, "lowest_empty": -2.26}, "HSE06-D3(BJ)": {"highest_filled": -4.2, "lowest_empty": -1.53}}, "dipole_e_Å": 0.05}, "binding": {"value": {"quantity": "adsorption energy of the whole precursor, which is negative where it binds", "eV": {"r²SCAN+rVV10": -0.44, "HSE06-D3(BJ)": -0.43, "optB88-vdW": -0.55, "rev-vdW-DF2": -0.36}, "agreement": "The slab's 4 methods with dispersion agree on the sign, and span 0.19 eV, or 43% of r²SCAN+rVV10's value."}, "held_by": "no bond or hydrogen bond, going by distances", "shortest_distances_Å": {"its C to an inhibitor's H": 2.73}, "height_of_its_Ru_above_the_undisturbed_layer's_highest_heavy_atom_Å": 3.1, "bader_charge_of_the_bound_molecule_e": -0.02}, "reactions": [{"sort": "loss of its CO to the gas", "equation": "Ru(tmm)(CO)₃ → Ru(tmm)(CO)₂* + CO"}, {"sort": "addition of the face's O–H to its tmm ligand and its Ru", "equation": "O–H* + Ru(tmm)(CO)₃ → O–Ru(CO)₃(tmm·H)*"}, {"sort": "scission of one of its C–H bonds", "equation": "Ru(tmm)(CO)₃ → C₇H₅O₃Ru* + H*, by C–H scission"}, {"sort": "an attack at a lone pair of the inhibitor's N", "equation": "[C₄H₁₂NSi]* + Ru(tmm)(CO)₃ → [C₄H₁₂NSi]Ru(tmm)(CO)₂* + CO", "outcome": "DFT converged a saddle. On the way in between the inhibitors, the potential found no hump that lay above both its own top of the reaction and a level 1.1 eV under the gas.", "doubts": ["Its by-product was started where a simple model of dispersion holds it well, so it may bind more strongly elsewhere on the surface.", "Some of these results are doubtful; see the notes after them."], "values": [{"quantity": "energy of the saddle, from the layer and the gas apart", "eV": {"r²SCAN+rVV10": 1.84, "HSE06-D3(BJ)": 1.93, "optB88-vdW": 1.56, "rev-vdW-DF2": 1.83}, "agreement": "The slab's 4 methods with dispersion agree on the sign, and span 0.37 eV, or 20% of r²SCAN+rVV10's value."}, {"quantity": "barrier, from the bound precursor to the saddle", "eV": {"r²SCAN+rVV10": 2.28, "HSE06-D3(BJ)": 2.36, "optB88-vdW": 2.11, "rev-vdW-DF2": 2.18}, "agreement": "The slab's 4 methods with dispersion span 0.25 eV, or 11% of r²SCAN+rVV10's value."}, {"quantity": "reaction energy with all the products on the surface, from the layer and the gas apart", "eV": {"r²SCAN+rVV10": 1.24, "HSE06-D3(BJ)": 1.25, "optB88-vdW": 0.96, "rev-vdW-DF2": 1.21}, "agreement": "The slab's 4 methods with dispersion agree on the sign, and span 0.29 eV, or 23% of r²SCAN+rVV10's value."}, {"quantity": "reaction energy with its last product in the gas, from the layer and the gas apart", "eV": {"r²SCAN+rVV10": 1.38, "HSE06-D3(BJ)": 1.4, "optB88-vdW": 1.15, "rev-vdW-DF2": 1.34}, "agreement": "The slab's 4 methods with dispersion agree on the sign, and span 0.25 eV, or 18% of r²SCAN+rVV10's value."}], "states": [{"state": "the reaction's top", "energy_eV": 1.84, "lengths_Å": {"Ru189–N163": 2.96, "Ru189–C200": 2.68}, "height_of_its_Ru_above_the_undisturbed_layer's_highest_heavy_atom_Å": 1.9, "bonded_neighbours_Å": {"Ru189": "C204 1.86, C202 1.89, C191 2.08, C193 2.14, C192 2.26, C190 2.31", "C200": "O201 1.14"}, "bader_charges_e": {"N163": -1.46, "Ru189": 0.88, "C200": 1.11}, "moments_muB": {"cell": 0.0, "Co96": -2.61, "Co95": 2.6, "Co88": 2.6, "Co94": -2.6}, "gap_eV": {"r²SCAN+rVV10": 0.97, "HSE06-D3(BJ)": 2.67}, "dipole_e_Å": -0.34}, {"state": "the products on the surface", "energy_eV": 1.24, "lengths_Å": {"Ru189–N163": 2.31, "Ru189–C200": 5.4}, "height_of_its_Ru_above_the_undisturbed_layer's_highest_heavy_atom_Å": 1.4, "bonded_neighbours_Å": {"C200": "O201 1.13"}, "bader_charges_e": {"N163": -1.41, "Ru189": 0.91, "C200": 1.21}, "moments_muB": {"cell": 0.0, "Co96": -2.61, "Co95": 2.61, "Co94": -2.6, "Co93": 2.6}, "gap_eV": {"r²SCAN+rVV10": 0.96, "HSE06-D3(BJ)": 2.67}, "dipole_e_Å": -0.7}, {"state": "the surface without what leaves", "energy_eV": 1.38, "lengths_Å": {"Ru189–N163": 2.31}, "height_of_its_Ru_above_the_undisturbed_layer's_highest_heavy_atom_Å": 1.4, "bonded_neighbours_Å": {"N163": "C164 1.47, C162 1.47, Si153 1.82, Ru189 2.31"}, "bader_charges_e": {"N163": -1.41, "Ru189": 0.91}, "moments_muB": {"cell": 0.0, "Co96": -2.61, "Co94": -2.6, "Co93": 2.6, "Co95": 2.6}, "gap_eV": {"r²SCAN+rVV10": 0.96, "HSE06-D3(BJ)": 2.67}, "dipole_e_Å": -0.71}], "notes_on_the_results": {"doubts": ["Its saddle wasn't followed down to the reactants and the products."]}}], "rates": {"celsius": [150, 250, 350], "gas_pressure_Pa": 10, "log10_collisions_with_a_site_per_second": [4.2, 4.2, 4.1], "the_whole_molecule": {"vibrations": "estimated", "entropy_of_adsorption_J_per_mol_K_at_250_C_and_1_bar": -184, "desorption": {"log10_rate_constant_per_second": {"r²SCAN+rVV10": ["at once", "at once", "at once"], "rev-vdW-DF2": ["at once", "at once", "at once"], "optB88-vdW": [12.3, "at once", "at once"], "HSE06-D3(BJ)": ["at once", "at once", "at once"]}}, "log10_share_of_sites_taken_if_it_did_not_react": {"r²SCAN+rVV10": [-9.4, -10.2, -10.8], "rev-vdW-DF2": [-10.4, -11.0, -11.4], "optB88-vdW": [-8.1, -9.2, -9.9], "HSE06-D3(BJ)": [-9.5, -10.3, -10.8], "spread": [2.3, 1.8, 1.5]}}, "reactions": [{"equation": "Ru(tmm)(CO)₃ → Ru(tmm)(CO)₂* + CO"}, {"equation": "O–H* + Ru(tmm)(CO)₃ → O–Ru(CO)₃(tmm·H)*"}, {"equation": "Ru(tmm)(CO)₃ → C₇H₅O₃Ru* + H*, by C–H scission"}, {"equation": "[C₄H₁₂NSi]* + Ru(tmm)(CO)₃ → [C₄H₁₂NSi]Ru(tmm)(CO)₂* + CO, where the inhibitor's group is in square brackets", "vibrations": "estimated", "over_its_transition_state_from_the_bound_molecule": {"log10_prefactor_per_second_at_250_C": 13.0, "arrhenius_activation_energy_eV_at_250_C": {"r²SCAN+rVV10": 2.26, "rev-vdW-DF2": 2.16, "optB88-vdW": 2.09, "HSE06-D3(BJ)": 2.34}, "log10_rate_constant_per_second": {"r²SCAN+rVV10": [-13.9, -8.8, -5.3], "rev-vdW-DF2": [-12.7, -7.8, -4.5], "optB88-vdW": [-11.9, -7.2, -3.9], "HSE06-D3(BJ)": [-14.9, -9.6, -6.0], "spread": [3.0, 2.4, 2.1]}}, "log10_reverse_rate_constant_per_second": {"r²SCAN+rVV10": [5.2, 6.6, 7.5], "rev-vdW-DF2": [5.1, 6.5, 7.4], "optB88-vdW": [5.2, 6.6, 7.5], "HSE06-D3(BJ)": [4.3, 5.8, 6.8], "spread": [0.9, 0.8, 0.7]}, "desorption_of_its_by_product": "at once", "log10_chance_that_a_colliding_molecule_reacts_before_it_leaves": {"r²SCAN+rVV10": [-27.5, -23.2, -20.2], "rev-vdW-DF2": [-27.4, -23.1, -20.1], "optB88-vdW": [-24.2, -20.5, -17.9], "HSE06-D3(BJ)": [-28.6, -24.1, -20.9], "spread": [4.4, 3.6, 3.0]}, "log10_rate_per_site_per_second_if_it_were_the_only_reaction": {"r²SCAN+rVV10": [-23.3, -19.0, -16.0], "rev-vdW-DF2": [-23.2, -18.9, -15.9], "optB88-vdW": [-20.0, -16.3, -13.8], "HSE06-D3(BJ)": [-24.4, -19.9, -16.8], "spread": [4.4, 3.6, 3.0]}}]}}, "run_times": ["annealing of the layer with the learned potential PET-MAD and D3(BJ), 2 runs (171 to 188 atoms): 332 to 347 s each on 16 vCPUs (Intel Xeon).", "search for the precursor's poses on the layer with the learned potential PET-MAD and D3(BJ), 2 runs (188 to 205 atoms): 713 to 1,181 s each on 16 vCPUs (AMD EPYC).", "search for the precursor's reaction in the layer with the learned potential PET-MAD and D3(BJ), 10 runs (188 to 205 atoms): 2,209 to 3,906 s each on 16 vCPUs (AMD EPYC, Intel Xeon).", "r²SCAN+rVV10 relaxation of a molecule in the DFT code, with the learned potential PET-MAD choosing the steps, 3 runs (2 to 17 atoms): 14 to 42 s each on 8 vCPUs (AMD EPYC, Intel Xeon).", "r²SCAN+rVV10 single point of a molecule in the DFT code, with a search for lower electronic states, 3 runs (2 to 17 atoms): 18 to 45 s each on 8 vCPUs (AMD EPYC, Intel Xeon).", "r²SCAN+rVV10 relaxation, with the learned potential PET-MAD, given Zn for Co, choosing the steps, 26 runs (171 to 205 atoms): 458 to 3,795 s each on 16 vCPUs (AMD EPYC, Intel Xeon).", "anneals by molecular dynamics, and relaxations with a learned potential, and not DFT, 9 runs (188 to 205 atoms): 83 to 188 s each on one shared H100.", "r²SCAN+rVV10 single point, with a search for lower electronic states, 24 runs (171 to 205 atoms): 450 to 3,147 s each on 16 vCPUs (AMD EPYC, Intel Xeon).", "r²SCAN+rVV10 held relaxation, with the learned potential PET-MAD, given Zn for Co, choosing the steps, 9 runs (188 to 205 atoms): 1,123 to 2,361 s each on 16 vCPUs (AMD EPYC, Intel Xeon).", "r²SCAN+rVV10 search for a saddle in the DFT code, with the learned potential PET-MAD, given Zn for Co, choosing the steps, 9 runs (188 to 205 atoms): 987 to 10,002 s each on 16 vCPUs (AMD EPYC, Intel Xeon).", "rev-vdW-DF2 single point, with a search for lower electronic states, 6 runs (171 to 205 atoms): 371 to 1,337 s each on 16 vCPUs (AMD EPYC, Intel Xeon).", "optB88-vdW single point, with a search for lower electronic states, 6 runs (171 to 205 atoms): 264 to 947 s each on 16 vCPUs (AMD EPYC, Intel Xeon).", "HSE06-D3(BJ) single point, with a search for lower electronic states, 6 runs (171 to 205 atoms): 2,138 to 8,308 s each on 16 vCPUs (AMD EPYC, Intel Xeon).", "rev-vdW-DF2 single point of a molecule in the DFT code, with a search for lower electronic states, 3 runs (2 to 17 atoms): 8 to 36 s each on 8 vCPUs (AMD EPYC).", "optB88-vdW single point of a molecule in the DFT code, with a search for lower electronic states, 3 runs (2 to 17 atoms): 8 to 38 s each on 8 vCPUs (AMD EPYC).", "HSE06-D3(BJ) single point of a molecule in the DFT code, with a search for lower electronic states (17 atoms): 16 s on one H200.", "HSE06-D3(BJ) single point of a molecule in the DFT code, with a search for lower electronic states, 2 runs (2 to 3 atoms): 8 to 11 s each on 8 vCPUs (AMD EPYC).", "rev-vdW-DF2 single points on 7 structures in the DFT code, with a search for lower electronic states (205 atoms): 4,666 s on 16 vCPUs (Intel Xeon).", "optB88-vdW single points on 7 structures in the DFT code, with a search for lower electronic states (205 atoms): 5,686 s on 16 vCPUs (Intel Xeon).", "HSE06-D3(BJ) single points on 7 structures in the DFT code, with a search for lower electronic states (205 atoms): 31,840 s on 16 vCPUs (Intel Xeon).", "rev-vdW-DF2 single points on 11 structures in the DFT code, with a search for lower electronic states (188 atoms): 10,364 s on 16 vCPUs (Intel Xeon).", "optB88-vdW single points on 11 structures in the DFT code, with a search for lower electronic states (188 atoms): 10,382 s on 16 vCPUs (Intel Xeon).", "HSE06-D3(BJ) single points on 11 structures in the DFT code, with a search for lower electronic states (188 atoms): 23,665 s on 32 vCPUs (Intel Xeon)."]}